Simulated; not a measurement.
{"formula": "YTiAl4", "space_group": "F-43m", "property": "Bader charges", "method": {"name": "r²SCAN, with Bader's analysis of the density", "program": "our DFT code", "known_error": "In our tests on over 100 crystals, our DFT code's and VASP's mean charges of an element differed by 0.01 e in the median, and by about 0.3 e at most, in perchlorates, where our DFT code's match a calculation with all the electrons."}, "notes": ["A Bader charge is not an oxidation state: in a salt it's usually smaller, and in an alloy it also counts how the atoms share the space.", "Our own script averages the atoms' charges, and gives any maximum of the density on a bond between two like atoms of a non-metal or metalloid to those atoms.", "Electrons between the atoms, as in an electride, count as an atom's unless the density has a maximum there.", "The remaining notes are on the crystal's structure and ground state.", "r²SCAN can give a metal moments that are too large, or that the real one lacks, and can choose the wrong order."], "structure": {"cell": {"a": 7.584}, "sites": [["Y", "4a", 0, 0, 0], ["Ti", "4c", 0.25, 0.25, 0.25], ["Al", "16e", 0.6245, 0.6245, 0.6245]], "relaxed_in": "r²SCAN", "starting_structure": "a calculated one from the Alexandria database"}, "values": {"mean_charges_e": {"Y": 1.39, "Ti": 0.87, "Al": -0.57}, "mean_basin_volumes_Å3": {"Y": 15.9, "Ti": 15.3, "Al": 19.5}}, "ground_state": {"method": "r²SCAN", "program": "our DFT code", "energy_above_hull_meV_per_atom": 89, "magnetic_order": "ferromagnetic"}, "run_times": {"this_property": ["Our DFT code, r²SCAN single point with Bader charges (6 atoms, 1,024 k-points, spin-polarised): 26 s on 4 vCPUs (Intel Xeon)."]}}